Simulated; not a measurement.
{"formula": "Y2IrAuAl4", "space_group": "Amm2", "property": "electric field gradients and quadrupole couplings", "method": {"name": "r²SCAN", "program": "dft", "known_error": "These runs use's own PAW data, which differ from the ground state's."}, "notes": ["The gradients are for atoms at rest. Vzz is the tensor's principal value of largest size. A coupling is the size of eQVzz/h, for the isotope's tabulated quadrupole moment Q (Stone, IAEA, INDC(NDS)-0833, 2021). A site's number counts its element's sites in the structure's order.", "Spin–orbit coupling is left out, which can move the gradients at and beside Ir and Au. In our tests it moved some heavy elements' by next to nothing, and Bi's in Bi₂Se₃ by over half."], "caution": "Some of these results are doubtful; see the notes after them.", "structure": {"cell": {"a": 6.982, "b": 4.246, "c": 10.37}, "sites": [["Y", "2a", 0, 0, 0], ["Y", "2b", 0.5, 0, 0.1392], ["Ir", "2a", 0, 0, 0.2801], ["Au", "2b", 0.5, 0, 0.8561], ["Al", "4c", 0.1891, 0, 0.7161], ["Al", "4c", 0.2983, 0, 0.4213]], "relaxed_in": "r²SCAN", "starting_structure": "a calculated one from the Open Quantum Materials Database"}, "values": {"sites": {"Y1": {"Vzz_1e21_V_per_m2": -11.4, "asymmetry": 0.73}, "Y2": {"Vzz_1e21_V_per_m2": -5.95, "asymmetry": 0.74}, "Ir": {"Vzz_1e21_V_per_m2": 9.98, "asymmetry": 0.02, "isotope": "191Ir", "quadrupole_coupling_size_MHz": 197, "highest_NQR_line_MHz": 98.4}, "Au": {"Vzz_1e21_V_per_m2": 16.6, "asymmetry": 0.25, "Vzz_axis": "along a", "isotope": "197Au", "quadrupole_coupling_size_MHz": 220, "highest_NQR_line_MHz": 111}, "Al1": {"Vzz_1e21_V_per_m2": 2.75, "asymmetry": 0.52, "isotope": "27Al", "quadrupole_coupling_size_MHz": 9.74, "highest_NQR_line_MHz": 2.79}, "Al2": {"Vzz_1e21_V_per_m2": -1.81, "asymmetry": 0.83, "isotope": "27Al", "quadrupole_coupling_size_MHz": 6.43, "highest_NQR_line_MHz": 1.75}}}, "ground_state": {"method": "r²SCAN", "program": "dft", "energy_above_hull_meV_per_atom": 50, "magnetic_order": "none"}, "notes_on_the_results": {"notes": ["By Löwdin's projections in the DFT code, Au's d orbitals hold 9.49 electrons, and dxy + dx²−y² − (dxz + dyz)/2 − dz² is +0.01, with z along the axis of Vzz. These counts move charge from anions to cations, so they compare only between sites with like neighbours, and to about 0.03 electron. A positive imbalance makes Vzz more positive, but uneven p orbitals, which aren't counted, often outweigh it.", "The gradient at Au is less sure than the known error says. Those of linear gold(I) were 11 to 38% too small, and those of square-planar gold(III) up to 1.9 mm/s off, most of all where the measured one is near zero.", "The gradient at Ir is less sure than the known error says.", "At Y1, Y2, Ir, Al1 and Al2, a coarser mesh of k-points may change the gradient by up to a quarter, or by 0.04 × 10²¹ V/m² where it is small.", "Where the asymmetry is near 1, Vzz's sign and axis say little."]}, "run_times": {"this_property": ["r²SCAN single point with electric field gradients (8 atoms, 2,700 k-points): 2.9 min on 4 vCPUs (Intel Xeon).", "r²SCAN single point with electric field gradients on a coarser k-mesh as a check (8 atoms, 1,344 k-points): 2.3 min on 4 vCPUs (Intel Xeon).", "r²SCAN single point (8 atoms, 576 k-points): 26 s on 4 vCPUs (AMD EPYC).", "Together these used 23 vCPU-minutes."]}}